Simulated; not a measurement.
{"formula": "In6Se7", "space_group": "P2_1/m", "property": "point defect", "of": {"defect": "As on Se's site", "site": ["Se", "2e", 0.2429, 0.25, 0.2262]}, "method": {"name": "r²SCAN+rVV10 supercell at one k-point, searched from several starting structures in PBEsol, corrected for its size, and set against HSE06's band edges", "program": "VASP 6.6.1, with our DFT code for the band edges and the permittivity, and pydefect 0.10.1 for the correction", "known_error": "Twenty-four acceptors' levels were 0.26 eV from measured ones on average, and mostly too deep; formation energies were 0.5 eV off for Schottky and Frenkel pairs, nearly all in halides, and a like calculation of neutral oxygen vacancies was 0.8 eV off; those tests had no host whose gap r²SCAN closes."}, "caution": "Some of these results are doubtful; see the notes after them.", "values": {"host_band_gap_eV": 0.31, "stable_charges": [0, -1], "transition_levels": [{"charges": "0/-1", "above_valence_band_eV": 0.0, "below_conduction_band_eV": 0.3, "kind": "shallow acceptor"}], "formation_energy_with_fermi_level_at_valence_band_top_eV": {"0": 0.59, "-1": 0.59}, "formation_energy_with_fermi_level_in_mid_gap_eV": 0.44, "growth_for_these_energies": {"favours_the_defect": "most", "chemical_potentials_from_elements_at_0_K_eV": {"As": -0.17, "Se": -0.75}, "in_equilibrium_with": ["the phases into which the crystal would decompose, in its place", "solid In₂Se₃ (structure by analogy)", "solid InAs from the Materials Project"]}}, "structure": {"cell": {"a": 9.465, "b": 4.065, "c": 17.705, "beta": 100.79}, "sites": [["In", "2e", 0.0172, 0.25, 0.1048], ["In", "2e", 0.0679, 0.25, 0.6253], ["In", "2e", 0.328, 0.25, 0.967], ["In", "2e", 0.4709, 0.25, 0.7725], ["In", "2e", 0.6471, 0.25, 0.4529], ["In", "2e", 0.8187, 0.25, 0.6873], ["Se", "2e", 0.1218, 0.25, 0.8412], ["Se", "2e", 0.1637, 0.25, 0.4938], ["Se", "2e", 0.2429, 0.25, 0.2262], ["Se", "2e", 0.5307, 0.25, 0.0933], ["Se", "2e", 0.5559, 0.25, 0.5926], ["Se", "2e", 0.7539, 0.25, 0.3192], ["Se", "2e", 0.8303, 0.25, 0.9674]], "relaxed_in": "r²SCAN+rVV10", "starting_structure": "a calculated one from the Materials Project"}, "ground_state": {"method": "r²SCAN+rVV10", "program": "our DFT code", "energy_above_hull_meV_per_atom": 16, "magnetic_order": "none"}, "notes_on_the_results": {"notes": ["Charges from +1 to −1 were calculated, in a supercell of 78 atoms whose images lie 9.5 Å apart. There, at one mean-value k-point, away from Γ, VASP relaxed eight defect structures with PBEsol, and then, with r²SCAN+rVV10, the best at each charge that the defect held. A relaxation stops, often at its first step in the second functional, once it is predicted to gain under 4 meV more in the first or 8 meV in the second, and that gain is counted. One that runs out of steps may have up to 50 meV left. The size correction (after Kumagai and Oba) uses a static permittivity of 24 to 55 by axis, from our DFT code's perturbation theory with r²SCAN. That functional gives this crystal a direct gap of only 0.06 eV, so the permittivity is a rough one, from a coarse k-mesh that avoids the points of high symmetry. Of three sites it is on the one that is lowest at a charge of −1, by 0.14 and 0.22 eV in PBEsol. Its other charges were started only there, and on another site its levels may differ. Of the seven sites that Se has, only three were calculated.", "Aligned by the mean electrostatic potential, HSE06's valence-band top lies 0.14 eV below r²SCAN+rVV10's, and its conduction-band bottom 0.14 eV above r²SCAN+rVV10's, whose gap is 0.03 eV with the supercell's settings. Since its bands meet or nearly do, r²SCAN+rVV10's edges needn't be the same states as HSE06's, so whatever rests on them is rough. Unless it is said below, a deep level stays put while those edges move, so its depth changes by that edge's shift.", "The level (0/−1) is shallow: no deeper state of its hole was found by a search that began in PBEsol, and a hydrogen-like model with a calculated band mass of 0.32 free-electron masses binds it by under 0.01 eV.", "At a charge of −1, it has 5 In at 2.64 to 3.19 Å, where Se had 5 In at 2.67 to 3.38 Å.", "These energies put the crystal 16 meV per atom above its competing phases of other formulas, which is within the functional's error, so it is taken as level with them, which narrows the chemical potentials' range or fixes them.", "With the Fermi level at the valence-band top, the formation energy is 0.95 eV at a charge of +1. By these runs that charge is never stable, and in a larger cell the defect may not keep it.", "With so narrow a gap in r²SCAN the bands are far from parabolic, so the band mass is rough, and so is a shallow level's depth. Only the nearest neighbours are listed, so longer bonds may be left out.", "The remaining notes are on the crystal's structure and ground state.", "The ground state's bands, in r²SCAN+rVV10, touch or overlap only slightly, and that functional can close a real gap."]}, "run_times": {"this_property": ["Our DFT code, r²SCAN single point (26 atoms, 16 k-points): 12 s on 4 vCPUs (AMD EPYC 9R05).", "Our DFT code, r²SCAN single point (26 atoms, 60 k-points): 17 s on 16 vCPUs (AMD EPYC).", "Our DFT code, r²SCAN single point with band energies, 4 runs (26 atoms): from 14 s (36 k-points, bands at 22 k-points) to 46 s (36 k-points, bands at 113 k-points) on 16 vCPUs (AMD EPYC), summing to 98 s.", "Our DFT code, HSE06 single point with band energies, 2 runs (26 atoms, 18 k-points): 5.1 min (bands at 5 k-points) and 6.7 min (bands at 2 k-points) on 32 vCPUs (AMD EPYC).", "Our DFT code, r²SCAN DFPT permittivity and Born charges with their ground state (26 atoms, 18 k-points): 13 min on 16 vCPUs (AMD EPYC).", "Our DFT code, r²SCAN DFPT Γ-point phonons with their ground state (26 atoms, 18 k-points): 97 min on 16 vCPUs (AMD EPYC).", "pydefect, finite-size charge corrections, 8 runs: 2 to 3 s each on 4 vCPUs (AMD EPYC), summing to 23 s.", "Its runs, timed or not, include those on the perfect crystal, and any on an element, but not those behind its hull of competing phases."]}}